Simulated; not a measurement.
{"formula": "InTaO4", "space_group": "P2/c", "property": "the elastic constants, and the bulk, shear and Young's moduli", "method": {"name": "small strains, starting from the crystal as relaxed in SCAN", "program": "VASP 6.6.1", "run_in": "SCAN", "as_run": ["VASP strained the relaxed crystal, in SCAN."], "in_general": "The cell is strained slightly along each independent direction, its atoms are relaxed, and the elastic constants are read from the stresses, in the ground state's own method and magnetic order. The moduli are Hill's means for a dense polycrystal at 0 K. They say how a perfect crystal gives at first, and nothing of when it yields or breaks. Our DFT code, VASP or ABINIT gives the forces and stresses, and our own scripts fit the constants to them. Outside our DFT code they also relax the atoms, and they correct VASP's stress for its cutoff."}, "notes": ["VASP strained the relaxed crystal, in SCAN."], "structure": {"cell": {"a": 4.832, "b": 5.787, "c": 5.148, "beta": 91.25}, "sites": [["In", "2e", 0, 0.1786, 0.25], ["Ta", "2f", 0.5, 0.6746, 0.25], ["O", "4g", 0.2407, 0.1194, 0.5999], ["O", "4g", 0.2858, 0.3977, 0.0627]], "relaxed_in": "SCAN", "starting_structure": "a measured one from the Crystallography Open Database"}, "values": {"bulk_modulus_in_GPa": 183, "shear_modulus_in_GPa": 76, "Young's_modulus_in_GPa": 199}, "notes_on_the_results": {"notes": ["Elastic constants in GPa (atoms relaxed under strains of about 1%, x along a and y in the plane of a and b): C₁₁ = 275, C₁₂ = 155, C₁₃ = 152, C₂₂ = 258, C₂₃ = 106, C₃₃ = 297, C₄₄ = 81.0, C₅₅ = 97.1, C₆₆ = 74.0, C₁₅ = 2.2, C₂₅ = −11.3, C₃₅ = 16.8, C₄₆ = −13.2.", "A polycrystal, by Hill's mean: bulk modulus 183 GPa, shear modulus 75.6 GPa, Young's modulus 199 GPa, Poisson's ratio 0.32."]}, "run_times": {"this_calculation": ["The learned potential PET-OMat, finite-difference Hessian to precondition DFT's relaxation, 9 runs (12 atoms): 13 to 15 s each on 4 vCPUs (AMD EPYC), summing to 2.0 min.", "VASP, SCAN relaxation in a fixed cell for the elastic constants, 9 runs (12 atoms, 150 k-points): from 2.7 min (2 steps) to 18 min (9 steps) on 16 vCPUs, summing to 88 min.", "Together these used 23 vCPU-hours."]}}